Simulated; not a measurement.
{"formula": "V3Si", "space_group": "Pm-3n", "property": "a calculation that gave no result", "of": "the elastic constants, and the bulk, shear and Young's moduli, in HSE06", "method": {"name": "small strains in HSE06, starting from the crystal as relaxed in HSE06+D3", "program": "dft", "in_general": "The crystal is relaxed in HSE06, with D3 dispersion if its ground state is in HSE06+D3 or has layers, chains or molecules, and strained slightly along each independent direction, in its magnetic order. Each cell's atoms are relaxed on a coarse k-mesh, and r²SCAN's change of stress on a fine one corrects for that, except in magnetic, correlated or nearly gapless insulators. The moduli are Hill's means at 0 K. The DFT code relaxes the crystal and each strained cell's atoms, and gives the stresses. Our own scripts combine them and fit the constants."}, "notes": ["Its times may leave out other runs that it had begun."], "structure": {"cell": {"a": 4.575}, "sites": [["V", "6c", 0.25, 0, 0.5], ["Si", "2a", 0, 0, 0]], "relaxed_in": "HSE06+D3", "starting_structure": "a measured one from the Crystallography Open Database"}, "notes_on_the_results": {"notes": ["The electrons did not reach self-consistency."]}, "run_times": {"this_calculation": ["r²SCAN+rVV10 relaxation in a fixed cell for the elastic constants, 3 runs (8 atoms, 15×15×15 k-mesh, spin-polarised): from 39 s (1 step) to 4.0 min (4 steps) on 16 vCPUs, summing to 7.0 min.", "HSE06+D3 relaxation in a fixed cell for the elastic constants, 3 runs (8 atoms, 128 k-points, spin-polarised): from 62 s (1 step) to 16 min (6 steps) on 16 vCPUs (Intel Xeon), summing to 26 min.", "r²SCAN+rVV10 single point for the elastic constants, 6 runs (8 atoms, 128 k-points, spin-polarised): 26 to 58 s each on 4 vCPUs (Intel Xeon), summing to 4.5 min.", "r²SCAN+rVV10 single point for the elastic constants (8 atoms, 15×15×15 k-mesh, spin-polarised): 17 s on 16 vCPUs (Intel Xeon).", "r²SCAN+rVV10 single point for the elastic constants, with its SCF unconverged, 2 runs (8 atoms, 15×15×15 k-mesh, spin-polarised): 6.1 to 12 min each on 16 vCPUs (Intel Xeon).", "Together these used 14 vCPU-hours."]}}